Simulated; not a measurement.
{"formula": "Mg16CrAl12", "space_group": "R3m", "property": "magnetic ground state among collinear orders", "method": {"name": "r²SCAN", "program": "dft", "known_error": "On metals of V to Ni other than oxides and halides in our tests, it told rightly whether a magnet has a net moment or is an antiferromagnet in 82 of 96, made strong magnets' net moments 14% too large on average, and gave moments to 13 of 22 that have no magnetic order. Its competing phases and elements may have used any of our builds. Put on one zero, their energies agreed within 0.13 meV per atom in nine of ten, but about one magnetic run in fifty ended in another state."}, "notes": ["The moments are spins alone, and a site's is that within a sphere whose radius is about 0.4 of its atom's shortest bond.", "r²SCAN puts the magnetic metals Cr, Fe and Co too low in energy beside many of their compounds, so one that has been made can seem unstable, most of all where that element is among its competing phases.", "Plain r²SCAN's moments in the antiferromagnetic metals that we tested were about right where the measured ones are large, but 1 to 2 μB too high where those are about 2 μB or less. Plain r²SCAN also gives moments, small or large, to many metals that have no magnetic order."], "caution": "Some of these results are doubtful; see the notes after them.", "values": {"magnetic_order": "antiferromagnetic", "kind_of_order_is_decided_in_this_method": true, "net_moment_μB_per_formula_unit": 0.0, "site_moments_μB": {"Cr": [3.77, -3.77]}, "list_of_orders": [{"order": "the ground state's order (spins opposed in 1/3 of the Cr–Cr pairs at 9.00 Å)", "energy_meV_per_magnetic_atom": -11.7}, {"order": "parallel spins", "energy_meV_per_magnetic_atom": 0}, {"order": "spins opposed in 2/3 of the Cr–Cr pairs at 9.00 Å", "energy_meV_per_magnetic_atom": 14.0}, {"order": "spins opposed in all of the Cr–Cr pairs at 9.00 Å", "energy_meV_per_magnetic_atom": 14.7}]}, "structure": {"cell": {"a": 14.647, "c": 9.121}, "sites": [["Mg", "3a", 0, 0, 0], ["Mg", "9b", 0.1004, 0.8996, 0.4973], ["Mg", "9b", 0.1163, 0.8837, 0.8901], ["Mg", "9b", 0.2009, 0.7991, 0.1206], ["Mg", "18c", 0.0387, 0.3603, 0.3656], ["Cr", "3a", 0, 0, 0.3133], ["Al", "9b", 0.2089, 0.7911, 0.6092], ["Al", "9b", 0.2709, 0.7291, 0.3725], ["Al", "18c", 0.001, 0.1829, 0.1888]], "relaxed_in": "r²SCAN", "starting_structure": "a calculated one from the Alexandria database"}, "ground_state": {"method": "r²SCAN", "program": "dft", "energy_above_hull_meV_per_atom": 37}, "notes_on_the_results": {"notes": ["By their coarse meshes of k-points, the list's energies can be several meV off.", "Learned potentials relaxed some other structures of this formula and put them higher, and DFT didn't calculate them, so one may still be lower.", "Spins are opposed in 1/3 of the Cr–Cr pairs at 8.99 Å and in all at 9.12 Å. The spins form alternating (101) layers, 7.4 Å apart. With its spins parallel, the net moment is 4.15 μB per formula unit, which counts the spin outside the spheres too.", "This is the lowest state found from four collinear starts. The list's distances and energies, per Cr, are from rougher runs with fewer k-points, on the structure relaxed from parallel spins. With the two compared states relaxed and with the full k-points, this state lies 32 meV per Cr below parallel spins.", "By our own fit to the orders' energies, the couplings compete. So a non-collinear order, which this search leaves out, is likely to be lower."]}}